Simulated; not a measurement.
{"formula": "LaPdSbO6", "space_group": "P312", "property": "point defect", "of": {"defect": "La on Pd's site"}, "method": {"name": "r²SCAN supercell at one k-point, searched from several starting structures in PBEsol, corrected for its size, and set against HSE06's band edges", "program": "VASP 6.6.1, with our DFT code for the band edges and the permittivity, and pydefect 0.10.1 for the correction", "known_error": "This sort of defect wasn't checked systematically, but donors' levels deeper than 0.1 eV were 0.4 eV from measured ones on average, and anion vacancies' 0.6 eV, and localised holes were up to 0.8 eV too deep; formation energies were 0.5 eV off for Schottky and Frenkel pairs, nearly all in halides, and a like calculation of neutral oxygen vacancies was 0.8 eV off."}, "notes": ["Charges from +1 to −1 were calculated, in a supercell of 72 atoms whose images lie 10.5 Å apart. There, at one mean-value k-point, away from Γ, VASP relaxed eleven defect structures with PBEsol, and then, with r²SCAN, the best at each charge that the defect held. A relaxation stops, often at its first step in the second functional, once it is predicted to gain under 4 meV more in the first or 8 meV in the second, and that gain is counted. One that runs out of steps may have up to 50 meV left. The size correction (after Kumagai and Oba) uses a static permittivity of 12.9 to 15.3 by axis.", "Where La has a partly filled d or f shell, its levels are less sure, since r²SCAN misplaces such a shell.", "Only the nearest neighbours are listed, so longer bonds may be left out. In such a compound of Pd, HSE06's gap may be too wide as well as too narrow, and the levels' depths err with it. The edges' error also passes into the formation energies of charged states, and of those with a shallow or localised carrier.", "The remaining notes are on the crystal's structure and ground state.", "In our tests on compounds of Rh, Ir, Pd, Pt or Au with oxygen or a halogen, the gap in r²SCAN was typically 30 to 50% narrower than HSE06's, which may itself be too wide."], "caution": "Some of these results are doubtful; see the notes after them.", "structure": {"cell": {"a": 5.232, "c": 5.237}, "sites": [["La", "1a", 0, 0, 0], ["Pd", "1d", "1/3", "2/3", 0.5], ["Sb", "1f", "2/3", "1/3", 0.5], ["O", "6l", 0.3673, 0.0014, 0.7107]], "relaxed_in": "r²SCAN", "starting_structure": "a calculated one, made by putting other elements into a structure from the Materials Project or the Crystallography Open Database and relaxing it with the learned potential PET-OMat"}, "values": {"host_band_gap_eV": 3.55, "stable_charges": [0, -1], "further_charges_may_be_stable": true, "transition_levels": [{"charges": "0/-1", "above_valence_band_eV": 0.73, "below_conduction_band_eV": 2.82, "kind": "hole localised at the defect"}], "formation_energy_with_fermi_level_at_valence_band_top_eV": {"+1": 3.8, "0": 3.42, "-1": 4.16}, "formation_energy_with_fermi_level_in_mid_gap_eV": 2.38, "growth_for_these_energies": {"chemical_potentials_from_elements_at_0_K_eV": {"La": -8.99, "Pd": -0.66}, "in_equilibrium_with": ["solid LaSbO₄ from the Materials Project", "solid PdO from the Materials Project", "solid LaPd₂O₄ from the Materials Project"]}, "opposite_growth": {"chemical_potentials_from_elements_at_0_K_eV": {"La": -9.37, "Pd": -0.66}, "in_equilibrium_with": ["solid LaSbO₄ from the Materials Project", "solid PdO from the Materials Project", "solid LaSb₃O₉ from the Materials Project"], "adds_to_formation_energy_eV": 0.38}, "unpaired_electrons": {"0": 1, "-1": 0}}, "ground_state": {"method": "r²SCAN", "program": "our DFT code", "energy_above_hull_meV_per_atom": 0, "magnetic_order": "none"}, "notes_on_the_results": {"notes": ["Aligned by the mean electrostatic potential, HSE06's valence-band top lies 0.92 eV below r²SCAN's, and its conduction-band bottom 0.44 eV above r²SCAN's, whose gap is 2.19 eV with the supercell's settings. These values leave out spin–orbit coupling, which narrows the ground state's gap by 0.05 eV. Unless it is said below, a deep level stays put while those edges move, so its depth changes by that edge's shift.", "At the level (0/−1) the hole is localised on and around one Pd (one with 6 O neighbours). Its energy is taken from the orbital that it empties, in the distorted cell with that orbital filled, since r²SCAN would spread it out, and moves with the valence-band top from r²SCAN to HSE06. In our tests holes that spread this far over their neighbours came out 0.2 to 0.3 eV too deep in a cell of the usual size. It isn't known whether the defect can turn positive, since no starting structure put a second hole into the first one's distortion.", "At a charge of −1, it has 6 O at 2.30 to 2.47 Å, where Pd had 6 O at 2.00 Å, and lies 0.6 Å off the site. At a charge of 0 the defect has the localised hole. 34% of its orbital is on one Pd, with 41% in all on two O nearby. The Pd's 6 bonds to O, of 1.99 to 2.01 Å, shorten by between 0.00 and 0.06 Å.", "At a charge of +1 it or the atoms near it can rearrange, but the best such structure that was found misses being stable by 0.38 eV where it comes nearest: it has 6 O at 2.25 to 2.60 Å, where Pd had 6 O at 2.00 Å, and lies 0.9 Å off the site, and one O atom has moved 1.3 Å off its site, and two O have formed a bond of 1.55 Å.", "By these energies the crystal can't form from O₂ at 1000 K and 1 bar (−1.10 eV for O), so the growth that needs the least of that gas is taken, whether or not it is the best.", "The following capture's numbers are only for information, and aren't settled, since the carrier is loosely trapped, and in GaN such a one's emission came out 0.8 eV too low. At a charge of 0 the defect can capture an electron from the conduction-band bottom, which frees 2.82 eV. The atoms then move, by 2.0 amu^½ Å in mass-weighted distance, and give 0.63 eV to phonons, so the emission peaks at 2.18 eV. Of that relaxation, 0.28 eV is the correction for the cell's size, mostly for the ions' polarisation beyond it. The motion and its forces are only those within the cell. By the forces that set off that motion, the phonons' mean energy is 57 meV, and so the Huang–Rhys factor is 11. That makes the band 0.45 eV wide at half its height in the cold, and 0.50 eV at 300 K. The two states' parabolas cross 1.9 eV up, which is the classical barrier to capture without light. Any error in HSE06's gap passes into these energies.", "By this method a hole also traps itself in the perfect crystal, by 0.40 eV, so no more than the rest of its depth binds it to the defect."]}, "run_times": {"this_property": ["Our DFT code, r²SCAN single point (9 atoms, 81 k-points): 6 s on 4 vCPUs (AMD EPYC).", "Our DFT code, HSE06 single point with band energies (9 atoms, 81 k-points, bands at 7 k-points): 1.8 min on 16 vCPUs (AMD EPYC).", "Our DFT code, r²SCAN single point with band energies (9 atoms, 6×6×6 k-mesh, bands at 4 k-points): 10 s on 4 vCPUs (AMD EPYC).", "Our DFT code, r²SCAN DFPT Γ-point phonons, permittivity and Born charges with their ground state (9 atoms, 5×5×5 k-mesh, further k-points of its own for the field's response): 99 s on 4 vCPUs (Intel Xeon Platinum 8259CL).", "pydefect, finite-size charge corrections, 16 runs: 2 to 4 s each on 4 vCPUs, summing to 39 s.", "Its runs, timed or not, include those on the perfect crystal, and any on an element, but not those behind its hull of competing phases."]}}